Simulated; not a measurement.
{"formula": "Cu2Ag3Zn4", "space_group": "C2/m", "property": "plasma frequency and Fermi velocity", "method": {"name": "r²SCAN", "program": "The DFT code and BoltzTraP2 26.3.1", "known_error": "In our tests on 28 metals, its plasma frequencies missed the measured ones by 13% in the median and were mostly too high, most of all in the magnets Fe and FeSn, at 1.7 and 2.6 times the measured."}, "notes": ["BoltzTraP2 interpolated the bands from 9362 irreducible k-points. The sums over the Fermi surface are at 300 K, without spin–orbit coupling. The plasma frequency is Drude's, unscreened. All electrons are taken to have one mean free path λ, which isn't calculated. Correlations that make electrons heavier are left out."], "caution": "The crystal's structure or ground state is in some doubt; see the notes after the results.", "structure": {"cell": {"a": 9.682, "b": 3.042, "c": 9.247, "beta": 107.53}, "sites": [["Cu", "4i", 0.3287, 0, 0.7846], ["Ag", "2a", 0, 0, 0], ["Ag", "4i", 0.3418, 0, 0.434], ["Zn", "4i", 0.0188, 0, 0.3201], ["Zn", "4i", 0.3279, 0, 0.1156]], "relaxed_in": "r²SCAN", "starting_structure": "a calculated one from the Alexandria database"}, "values": {"plasma_frequency_eV": 7.51, "rms_fermi_velocity_1e5_m_per_s": 11.7, "resistivity_times_mean_free_path_1e-16_ohm_m2": 10.6, "lowest_plasma_frequency_eV": 6.65, "highest_plasma_frequency_eV": 8.0, "resistivity_times_mean_free_path_along_best_axis_1e-16_ohm_m2": 9.62, "resistivity_times_mean_free_path_along_worst_axis_1e-16_ohm_m2": 13.4}, "ground_state": {"method": "r²SCAN", "program": "dft", "energy_above_hull_meV_per_atom": 66, "magnetic_order": "none"}, "notes_on_the_results": {"notes": ["The plasma frequency is 8.00 eV at 6° from the normal to the bc plane, 7.82 along b and 6.65 at 6° from c, with a root mean square of 7.51. On their own k-mesh, these sums have 0.23 states per eV and atom at the Fermi level.", "The resistivity times λ is 9.62 × 10⁻¹⁶ Ω m² along b, 9.65 at 4° from the normal to the bc plane and 13.4 at 4° from c, with a harmonic mean of 10.6.", "The remaining notes are on the crystal's structure and ground state.", "The crystal's relaxation moved far from the starting structure."]}, "run_times": {"this_property": ["r²SCAN single point with band energies, 18 runs (9 atoms, 432 k-points): from 12 s (bands at 464 k-points) to 38 s (bands at 1,101 k-points) on 16 vCPUs (AMD EPYC), summing to 6.7 min.", "BoltzTraP2, band interpolation and Boltzmann transport, 3 runs (9 atoms, 6 bands): from 10 s (464 irreducible k-points) to 15 s (1,101 irreducible k-points) on 4 vCPUs (AMD EPYC), summing to 36 s.", "BoltzTraP2, band interpolation and Boltzmann transport, 2 runs (9 atoms, 6 bands): 34 s (3,515 irreducible k-points) and 4.5 min (9,362 irreducible k-points) on 32 vCPUs.", "Together these used 4.5 vCPU-hours."]}}